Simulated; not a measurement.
{"series": "Ions by the loss of OEt from MCl(OEt), in the gas", "what_changes": "the central atom, M", "about": "These values are gathered from the members' own records, and the series may have further members that aren't given here. A pair of members is compared in the methods that have both. The methods disagree on it if two put it in opposite orders, each by more than any stated margin, and it's otherwise too close to tell if one is within that margin. Signs are counted likewise. A percentage is null where the mean size is within the margin. Agreement between methods doesn't show that they're right.", "quantities": [{"quantity": "the threshold at 0 K of dissociative attachment, with the electron on what is lost, in eV", "methods_and_checks": ["A threshold is the least energy that an electron has to bring for the parts at rest, with no barrier or resonance calculated, and a negative one means that the step gives out energy. Single points in PySCF, in a triple-zeta basis with diffuse functions (quadruple zeta for CCSD(T)), on ωB97X-D3(BJ) structures, with a shared spin–orbit shift and, unless the value is vertical, zero-point energy. A member may never have been made. Each ion has the lowest form that any start reached. Other isomers weren't searched for, and may lie lower. Thresholds of attachment aren't checked against measurements."], "members": [{"member": "e⁻ + MgCl(OEt) → MgCl + OEt⁻", "ωB97M-V": 2.47, "PBE0-D3(BJ)": 2.26, "r²SCAN-D4": 2.24, "B2GP-PLYP-D3(BJ)": 2.42, "CCSD(T)": 2.51}, {"member": "e⁻ + TiCl(OEt) → TiCl + OEt⁻", "ωB97M-V": 3.18, "PBE0-D3(BJ)": 3.15, "r²SCAN-D4": 3.16, "B2GP-PLYP-D3(BJ)": 3.34, "CCSD(T)": 3.47}, {"member": "e⁻ + ZrCl(OEt) → ZrCl + OEt⁻", "note": "The singlet of ZrCl(OEt) lies too close to its triplet to be sure of its spin. The doublet of ZrCl lies too close to its quartet to be sure of its spin.", "ωB97M-V": 3.61, "PBE0-D3(BJ)": 3.55, "r²SCAN-D4": 3.48, "B2GP-PLYP-D3(BJ)": 3.79, "CCSD(T)": 3.8}, {"member": "e⁻ + HfCl(OEt) → HfCl + OEt⁻", "note": "In the reference determinant of B2GP-PLYP-D3(BJ), HfCl is a mixture of spins (⟨S²⟩ is 0.90, against 0.75 for a pure doublet), which makes B2GP-PLYP-D3(BJ) less sure.", "ωB97M-V": 3.76, "PBE0-D3(BJ)": 3.7, "r²SCAN-D4": 3.77, "B2GP-PLYP-D3(BJ)": 3.92, "CCSD(T)": 3.81}, {"member": "e⁻ + TaCl(OEt) → TaCl + OEt⁻", "note": "The methods disagree on the spin of TaCl(OEt): the quartet is lower in PBE0-D3(BJ) and r²SCAN-D4, by up to 0.14 eV. The relaxed TaCl(OEt) is taken as the doublet in every method. The methods disagree on the spin of TaCl: the quintet is lower in PBE0-D3(BJ) and r²SCAN-D4, by up to 0.22 eV. The relaxed TaCl is taken as the triplet in every method. Its own record has more doubts.", "ωB97M-V": 3.81, "PBE0-D3(BJ)": 3.89, "r²SCAN-D4": 4.06, "B2GP-PLYP-D3(BJ)": 3.99, "CCSD(T)": 3.82}, {"member": "e⁻ + MoCl(OEt) → MoCl + OEt⁻", "ωB97M-V": 1.96, "PBE0-D3(BJ)": 1.95, "r²SCAN-D4": 1.96, "B2GP-PLYP-D3(BJ)": 2.09, "CCSD(T)": 2.03}, {"member": "e⁻ + ZnCl(OEt) → ZnCl + OEt⁻", "ωB97M-V": 1.91, "PBE0-D3(BJ)": 1.82, "r²SCAN-D4": 1.82, "B2GP-PLYP-D3(BJ)": 1.92, "CCSD(T)": 2.08}, {"member": "e⁻ + BCl(OEt) → BCl + OEt⁻", "ωB97M-V": 2.44, "PBE0-D3(BJ)": 2.8, "r²SCAN-D4": 2.82, "B2GP-PLYP-D3(BJ)": 2.65, "CCSD(T)": 2.38}, {"member": "e⁻ + AlCl(OEt) → AlCl + OEt⁻", "ωB97M-V": 1.01, "PBE0-D3(BJ)": 1.27, "r²SCAN-D4": 1.41, "B2GP-PLYP-D3(BJ)": 1.27, "CCSD(T)": 1.19}, {"member": "e⁻ + GaCl(OEt) → GaCl + OEt⁻", "ωB97M-V": -0.21, "PBE0-D3(BJ)": -0.08, "r²SCAN-D4": 0.0, "B2GP-PLYP-D3(BJ)": -0.07, "CCSD(T)": -0.14}, {"member": "e⁻ + InCl(OEt) → InCl + OEt⁻", "ωB97M-V": -0.56, "PBE0-D3(BJ)": -0.5, "r²SCAN-D4": -0.41, "B2GP-PLYP-D3(BJ)": -0.58, "CCSD(T)": -0.6}, {"member": "e⁻ + SiCl(OEt) → SiCl + OEt⁻", "ωB97M-V": 3.27, "PBE0-D3(BJ)": 3.09, "r²SCAN-D4": 3.04, "B2GP-PLYP-D3(BJ)": 3.2, "CCSD(T)": 3.19}, {"member": "e⁻ + GeCl(OEt) → GeCl + OEt⁻", "ωB97M-V": 2.32, "PBE0-D3(BJ)": 2.27, "r²SCAN-D4": 2.26, "B2GP-PLYP-D3(BJ)": 2.39, "CCSD(T)": 2.36}, {"member": "e⁻ + SnCl(OEt) → SnCl + OEt⁻", "ωB97M-V": 1.83, "PBE0-D3(BJ)": 1.8, "r²SCAN-D4": 1.8, "B2GP-PLYP-D3(BJ)": 1.91, "CCSD(T)": 1.89}, {"member": "e⁻ + SeCl(OEt) → SeCl + OEt⁻", "ωB97M-V": 0.71, "PBE0-D3(BJ)": 0.73, "r²SCAN-D4": 0.68, "B2GP-PLYP-D3(BJ)": 0.74, "CCSD(T)": 0.76}, {"member": "e⁻ + TeCl(OEt) → TeCl + OEt⁻", "ωB97M-V": 0.59, "PBE0-D3(BJ)": 0.61, "r²SCAN-D4": 0.56, "B2GP-PLYP-D3(BJ)": 0.65, "CCSD(T)": 0.67}], "agreement": {"margin": 0.05, "all methods": {"on_each_member's_sign": {"agree": 15, "disagree": 0, "too_close_to_tell": 1}, "on_each_pair's_order": {"agree": 111, "disagree": 2, "too_close_to_tell": 7}}, "PBE0-D3(BJ) against ωB97M-V": {"on_each_member's_sign": {"agree": 16, "disagree": 0}, "on_each_pair's_order": {"agree": 114, "disagree": 1, "too_close_to_tell": 5}, "mean_difference": 0.0131, "mean_absolute_difference_as_percent_of_the_mean_size": 4.9, "mean_absolute_difference_in_changes_between_members_as_percent_of_their_mean_size": 10.0}, "r²SCAN-D4 against ωB97M-V": {"on_each_member's_sign": {"agree": 15, "disagree": 0, "too_close_to_tell": 1}, "on_each_pair's_order": {"agree": 114, "disagree": 1, "too_close_to_tell": 5}, "mean_difference": 0.0344, "mean_absolute_difference_as_percent_of_the_mean_size": 6.7, "mean_absolute_difference_in_changes_between_members_as_percent_of_their_mean_size": 13.4}, "B2GP-PLYP-D3(BJ) against ωB97M-V": {"on_each_member's_sign": {"agree": 16, "disagree": 0}, "on_each_pair's_order": {"agree": 114, "disagree": 1, "too_close_to_tell": 5}, "mean_difference": 0.0956, "mean_absolute_difference_as_percent_of_the_mean_size": 5.4, "mean_absolute_difference_in_changes_between_members_as_percent_of_their_mean_size": 7.1}, "CCSD(T) against ωB97M-V": {"on_each_member's_sign": {"agree": 16, "disagree": 0}, "on_each_pair's_order": {"agree": 113, "disagree": 1, "too_close_to_tell": 6}, "mean_difference": 0.07, "mean_absolute_difference_as_percent_of_the_mean_size": 4.4, "mean_absolute_difference_in_changes_between_members_as_percent_of_their_mean_size": 6.8}}}, {"quantity": "the threshold at 0 K of dissociative ionisation, in eV", "methods_and_checks": ["A threshold is the least energy that an electron has to bring for the parts at rest, with no barrier or resonance calculated, and a negative one means that the step gives out energy. Single points in PySCF, in a triple-zeta basis with diffuse functions (quadruple zeta for CCSD(T)), on ωB97X-D3(BJ) structures, with a shared spin–orbit shift and, unless the value is vertical, zero-point energy. A member may never have been made. Each ion has the lowest form that any start reached. Other isomers weren't searched for, and may lie lower. The check that follows covers only the members that are marked as within it. On 16 measured thresholds of dissociative ionisation (of halomethanes, three hydrides and three carbonyls), ωB97M-V is off by a mean of 0.25 eV (2.1%), which passes the limit of 3% that was set beforehand, as do its trends."], "members": [{"member": "e⁻ + MgCl(OEt) → MgCl⁺ + OEt + 2 e⁻", "note": "OEt keeps 1 imaginary mode, of up to 64i cm⁻¹, which pushing the atoms that way didn't remove.", "ωB97M-V": 11.64, "PBE0-D3(BJ)": 11.54, "r²SCAN-D4": 11.53, "B2GP-PLYP-D3(BJ)": 11.78, "CCSD(T)": 11.86}, {"member": "e⁻ + TiCl(OEt) → TiCl⁺ + OEt + 2 e⁻", "note": "ωB97M-V is 0.49 eV from CCSD(T) for this value, so the main value is unsure. OEt keeps 1 imaginary mode, of up to 64i cm⁻¹, which pushing the atoms that way didn't remove.", "ωB97M-V": 11.64, "PBE0-D3(BJ)": 11.67, "r²SCAN-D4": 11.84, "B2GP-PLYP-D3(BJ)": 11.91, "CCSD(T)": 12.13}, {"member": "e⁻ + ZrCl(OEt) → ZrCl⁺ + OEt + 2 e⁻", "note": "The singlet of ZrCl(OEt) lies too close to its triplet to be sure of its spin. OEt keeps 1 imaginary mode, of up to 64i cm⁻¹, which pushing the atoms that way didn't remove.", "ωB97M-V": 11.68, "PBE0-D3(BJ)": 11.63, "r²SCAN-D4": 11.64, "B2GP-PLYP-D3(BJ)": 11.86, "CCSD(T)": 11.93}, {"member": "e⁻ + HfCl(OEt) → HfCl⁺ + OEt + 2 e⁻", "note": "In ωB97M-V, HfCl⁺ is a mixture of spins (⟨S²⟩ is 0.39, against 0.00 for a pure singlet), and no energy is corrected for that. Its own record has more doubts.", "ωB97M-V": 12.29, "PBE0-D3(BJ)": 12.07, "r²SCAN-D4": 12.1, "B2GP-PLYP-D3(BJ)": 12.49, "CCSD(T)": 12.54}, {"member": "e⁻ + TaCl(OEt) → TaCl⁺ + OEt + 2 e⁻", "note": "The methods disagree on the spin of TaCl(OEt): the quartet is lower in PBE0-D3(BJ) and r²SCAN-D4, by up to 0.14 eV. The relaxed TaCl(OEt) is taken as the doublet in every method. In ωB97M-V, TaCl(OEt) is a mixture of spins (⟨S²⟩ is 0.96, against 0.75 for a pure doublet), and no energy is corrected for that. Its own record has more doubts.", "ωB97M-V": 12.97, "PBE0-D3(BJ)": 12.62, "r²SCAN-D4": 12.72, "B2GP-PLYP-D3(BJ)": 13.02, "CCSD(T)": 13.03}, {"member": "e⁻ + MoCl(OEt) → MoCl⁺ + OEt + 2 e⁻", "note": "OEt keeps 1 imaginary mode, of up to 64i cm⁻¹, which pushing the atoms that way didn't remove.", "ωB97M-V": 11.5, "PBE0-D3(BJ)": 11.55, "r²SCAN-D4": 11.77, "B2GP-PLYP-D3(BJ)": 11.73, "CCSD(T)": 11.83}, {"member": "e⁻ + ZnCl(OEt) → ZnCl⁺ + OEt + 2 e⁻", "note": "OEt keeps 1 imaginary mode, of up to 64i cm⁻¹, which pushing the atoms that way didn't remove.", "ωB97M-V": 12.33, "PBE0-D3(BJ)": 12.25, "r²SCAN-D4": 12.45, "B2GP-PLYP-D3(BJ)": 12.44, "CCSD(T)": 12.61}, {"member": "e⁻ + BCl(OEt) → BCl⁺ + OEt + 2 e⁻", "note": "OEt keeps 1 imaginary mode, of up to 64i cm⁻¹, which pushing the atoms that way didn't remove.", "ωB97M-V": 13.93, "PBE0-D3(BJ)": 13.97, "r²SCAN-D4": 13.86, "B2GP-PLYP-D3(BJ)": 13.99, "CCSD(T)": 14.03}, {"member": "e⁻ + AlCl(OEt) → AlCl⁺ + OEt + 2 e⁻", "note": "OEt keeps 1 imaginary mode, of up to 64i cm⁻¹, which pushing the atoms that way didn't remove.", "ωB97M-V": 11.84, "PBE0-D3(BJ)": 11.86, "r²SCAN-D4": 11.88, "B2GP-PLYP-D3(BJ)": 12.01, "CCSD(T)": 12.09}, {"member": "e⁻ + GaCl(OEt) → GaCl⁺ + OEt + 2 e⁻", "note": "OEt keeps 1 imaginary mode, of up to 64i cm⁻¹, which pushing the atoms that way didn't remove.", "ωB97M-V": 11.26, "PBE0-D3(BJ)": 11.2, "r²SCAN-D4": 11.33, "B2GP-PLYP-D3(BJ)": 11.38, "CCSD(T)": 11.45}, {"member": "e⁻ + SiCl(OEt) → SiCl⁺ + OEt + 2 e⁻", "note": "OEt keeps 1 imaginary mode, of up to 64i cm⁻¹, which pushing the atoms that way didn't remove.", "ωB97M-V": 11.94, "PBE0-D3(BJ)": 11.99, "r²SCAN-D4": 12.02, "B2GP-PLYP-D3(BJ)": 12.08, "CCSD(T)": 12.15}, {"member": "e⁻ + GeCl(OEt) → GeCl⁺ + OEt + 2 e⁻", "note": "OEt keeps 1 imaginary mode, of up to 64i cm⁻¹, which pushing the atoms that way didn't remove.", "ωB97M-V": 11.17, "PBE0-D3(BJ)": 11.15, "r²SCAN-D4": 11.23, "B2GP-PLYP-D3(BJ)": 11.34, "CCSD(T)": 11.39}, {"member": "e⁻ + SnCl(OEt) → SnCl⁺ + OEt + 2 e⁻", "note": "OEt keeps 1 imaginary mode, of up to 64i cm⁻¹, which pushing the atoms that way didn't remove.", "ωB97M-V": 10.53, "PBE0-D3(BJ)": 10.45, "r²SCAN-D4": 10.53, "B2GP-PLYP-D3(BJ)": 10.65, "CCSD(T)": 10.71}, {"member": "e⁻ + SeCl(OEt) → SeCl⁺ + OEt + 2 e⁻", "note": "OEt keeps 1 imaginary mode, of up to 64i cm⁻¹, which pushing the atoms that way didn't remove.", "ωB97M-V": 11.59, "PBE0-D3(BJ)": 11.47, "r²SCAN-D4": 11.41, "B2GP-PLYP-D3(BJ)": 11.62, "CCSD(T)": 11.75}, {"member": "e⁻ + TeCl(OEt) → TeCl⁺ + OEt + 2 e⁻", "note": "OEt keeps 1 imaginary mode, of up to 64i cm⁻¹, which pushing the atoms that way didn't remove.", "ωB97M-V": 11.03, "PBE0-D3(BJ)": 10.9, "r²SCAN-D4": 10.84, "B2GP-PLYP-D3(BJ)": 11.07, "CCSD(T)": 11.17}], "agreement": {"margin": 0.05, "all methods": {"on_each_member's_sign": {"agree": 15, "disagree": 0}, "on_each_pair's_order": {"agree": 93, "disagree": 3, "too_close_to_tell": 9}}, "PBE0-D3(BJ) against ωB97M-V": {"on_each_member's_sign": {"agree": 15, "disagree": 0}, "on_each_pair's_order": {"agree": 96, "disagree": 1, "too_close_to_tell": 8}, "mean_difference": -0.068, "mean_absolute_difference_as_percent_of_the_mean_size": 0.8, "mean_absolute_difference_in_changes_between_members_as_percent_of_their_mean_size": 13.5}, "r²SCAN-D4 against ωB97M-V": {"on_each_member's_sign": {"agree": 15, "disagree": 0}, "on_each_pair's_order": {"agree": 95, "disagree": 3, "too_close_to_tell": 7}, "mean_difference": -0.0127, "mean_absolute_difference_as_percent_of_the_mean_size": 1.1, "mean_absolute_difference_in_changes_between_members_as_percent_of_their_mean_size": 20.0}, "B2GP-PLYP-D3(BJ) against ωB97M-V": {"on_each_member's_sign": {"agree": 15, "disagree": 0}, "on_each_pair's_order": {"agree": 96, "disagree": 1, "too_close_to_tell": 8}, "mean_difference": 0.135, "mean_absolute_difference_as_percent_of_the_mean_size": 1.1, "mean_absolute_difference_in_changes_between_members_as_percent_of_their_mean_size": 9.2}, "CCSD(T) against ωB97M-V": {"on_each_member's_sign": {"agree": 15, "disagree": 0}, "on_each_pair's_order": {"agree": 95, "disagree": 1, "too_close_to_tell": 9}, "mean_difference": 0.222, "mean_absolute_difference_as_percent_of_the_mean_size": 1.9, "mean_absolute_difference_in_changes_between_members_as_percent_of_their_mean_size": 12.3}}}, {"quantity": "the threshold at 0 K of dissociative attachment, with the electron on what remains, in eV", "methods_and_checks": ["A threshold is the least energy that an electron has to bring for the parts at rest, with no barrier or resonance calculated, and a negative one means that the step gives out energy. Single points in PySCF, in a triple-zeta basis with diffuse functions (quadruple zeta for CCSD(T)), on ωB97X-D3(BJ) structures, with a shared spin–orbit shift and, unless the value is vertical, zero-point energy. A member may never have been made. Each ion has the lowest form that any start reached. Other isomers weren't searched for, and may lie lower. Thresholds of attachment aren't checked against measurements."], "members": [{"member": "e⁻ + MgCl(OEt) → MgCl⁻ + OEt", "note": "OEt keeps 1 imaginary mode, of up to 64i cm⁻¹, which pushing the atoms that way didn't remove.", "ωB97M-V": 2.39, "PBE0-D3(BJ)": 2.21, "r²SCAN-D4": 2.36, "B2GP-PLYP-D3(BJ)": 2.55, "CCSD(T)": 2.57}, {"member": "e⁻ + TiCl(OEt) → TiCl⁻ + OEt", "note": "OEt keeps 1 imaginary mode, of up to 64i cm⁻¹, which pushing the atoms that way didn't remove.", "ωB97M-V": 3.56, "PBE0-D3(BJ)": 3.63, "r²SCAN-D4": 3.78, "B2GP-PLYP-D3(BJ)": 3.82, "CCSD(T)": 3.84}, {"member": "e⁻ + ZrCl(OEt) → ZrCl⁻ + OEt", "note": "The singlet of ZrCl(OEt) lies too close to its triplet to be sure of its spin. In the reference determinant of B2GP-PLYP-D3(BJ), ZrCl⁻ is a mixture of spins (⟨S²⟩ is 2.22, against 2.00 for a pure triplet), which makes B2GP-PLYP-D3(BJ) less sure. Its own record has more doubts.", "ωB97M-V": 4.03, "PBE0-D3(BJ)": 4.06, "r²SCAN-D4": 4.08, "B2GP-PLYP-D3(BJ)": 4.32, "CCSD(T)": 4.16}, {"member": "e⁻ + HfCl(OEt) → HfCl⁻ + OEt", "note": "OEt keeps 1 imaginary mode, of up to 64i cm⁻¹, which pushing the atoms that way didn't remove.", "ωB97M-V": 4.98, "PBE0-D3(BJ)": 4.65, "r²SCAN-D4": 4.67, "B2GP-PLYP-D3(BJ)": 5.16, "CCSD(T)": 5.09}, {"member": "e⁻ + TaCl(OEt) → TaCl⁻ + OEt", "note": "The methods disagree on the spin of TaCl(OEt): the quartet is lower in PBE0-D3(BJ) and r²SCAN-D4, by up to 0.14 eV. The relaxed TaCl(OEt) is taken as the doublet in every method. In ωB97M-V, TaCl(OEt) is a mixture of spins (⟨S²⟩ is 0.96, against 0.75 for a pure doublet), and no energy is corrected for that. Its own record has more doubts.", "ωB97M-V": 4.23, "PBE0-D3(BJ)": 4.13, "r²SCAN-D4": 4.29, "B2GP-PLYP-D3(BJ)": 4.44, "CCSD(T)": 4.33}, {"member": "e⁻ + MoCl(OEt) → MoCl⁻ + OEt", "note": "The quintet of MoCl⁻ lies too close to its septet to be sure of its spin. OEt keeps 1 imaginary mode, of up to 64i cm⁻¹, which pushing the atoms that way didn't remove.", "ωB97M-V": 2.38, "PBE0-D3(BJ)": 2.27, "r²SCAN-D4": 2.28, "B2GP-PLYP-D3(BJ)": 2.62, "CCSD(T)": 2.46}, {"member": "e⁻ + ZnCl(OEt) → ZnCl⁻ + OEt", "note": "OEt keeps 1 imaginary mode, of up to 64i cm⁻¹, which pushing the atoms that way didn't remove.", "ωB97M-V": 1.3, "PBE0-D3(BJ)": 1.22, "r²SCAN-D4": 1.27, "B2GP-PLYP-D3(BJ)": 1.42, "CCSD(T)": 1.59}, {"member": "e⁻ + BCl(OEt) → BCl⁻ + OEt", "note": "OEt keeps 1 imaginary mode, of up to 64i cm⁻¹, which pushing the atoms that way didn't remove.", "ωB97M-V": 4.12, "PBE0-D3(BJ)": 4.14, "r²SCAN-D4": 4.12, "B2GP-PLYP-D3(BJ)": 4.32, "CCSD(T)": 4.16}, {"member": "e⁻ + AlCl(OEt) → AlCl⁻ + OEt", "note": "OEt keeps 1 imaginary mode, of up to 64i cm⁻¹, which pushing the atoms that way didn't remove.", "ωB97M-V": 2.55, "PBE0-D3(BJ)": 2.46, "r²SCAN-D4": 2.58, "B2GP-PLYP-D3(BJ)": 2.78, "CCSD(T)": 2.7}, {"member": "e⁻ + GaCl(OEt) → GaCl⁻ + OEt", "note": "OEt keeps 1 imaginary mode, of up to 64i cm⁻¹, which pushing the atoms that way didn't remove.", "ωB97M-V": 1.18, "PBE0-D3(BJ)": 1.11, "r²SCAN-D4": 1.18, "B2GP-PLYP-D3(BJ)": 1.38, "CCSD(T)": 1.33}, {"member": "e⁻ + SiCl(OEt) → SiCl⁻ + OEt", "note": "OEt keeps 1 imaginary mode, of up to 64i cm⁻¹, which pushing the atoms that way didn't remove.", "ωB97M-V": 3.7, "PBE0-D3(BJ)": 3.24, "r²SCAN-D4": 3.17, "B2GP-PLYP-D3(BJ)": 3.64, "CCSD(T)": 3.62}, {"member": "e⁻ + GeCl(OEt) → GeCl⁻ + OEt", "note": "OEt keeps 1 imaginary mode, of up to 64i cm⁻¹, which pushing the atoms that way didn't remove.", "ωB97M-V": 2.64, "PBE0-D3(BJ)": 2.41, "r²SCAN-D4": 2.36, "B2GP-PLYP-D3(BJ)": 2.76, "CCSD(T)": 2.72}, {"member": "e⁻ + SnCl(OEt) → SnCl⁻ + OEt", "note": "OEt keeps 1 imaginary mode, of up to 64i cm⁻¹, which pushing the atoms that way didn't remove.", "ωB97M-V": 2.07, "PBE0-D3(BJ)": 1.88, "r²SCAN-D4": 1.84, "B2GP-PLYP-D3(BJ)": 2.22, "CCSD(T)": 2.18}, {"member": "e⁻ + SeCl(OEt) → SeCl⁻ + OEt", "note": "OEt keeps 1 imaginary mode, of up to 64i cm⁻¹, which pushing the atoms that way didn't remove.", "ωB97M-V": -0.14, "PBE0-D3(BJ)": -0.15, "r²SCAN-D4": -0.16, "B2GP-PLYP-D3(BJ)": -0.03, "CCSD(T)": -0.02}, {"member": "e⁻ + TeCl(OEt) → TeCl⁻ + OEt", "note": "OEt keeps 1 imaginary mode, of up to 64i cm⁻¹, which pushing the atoms that way didn't remove.", "ωB97M-V": -0.16, "PBE0-D3(BJ)": -0.19, "r²SCAN-D4": -0.19, "B2GP-PLYP-D3(BJ)": -0.01, "CCSD(T)": 0.0}], "agreement": {"margin": 0.05, "all methods": {"on_each_member's_sign": {"agree": 13, "disagree": 0, "too_close_to_tell": 2}, "on_each_pair's_order": {"agree": 97, "disagree": 3, "too_close_to_tell": 5}}, "PBE0-D3(BJ) against ωB97M-V": {"on_each_member's_sign": {"agree": 15, "disagree": 0}, "on_each_pair's_order": {"agree": 100, "disagree": 1, "too_close_to_tell": 4}, "mean_difference": -0.117, "mean_absolute_difference_as_percent_of_the_mean_size": 5.1, "mean_absolute_difference_in_changes_between_members_as_percent_of_their_mean_size": 8.8}, "r²SCAN-D4 against ωB97M-V": {"on_each_member's_sign": {"agree": 15, "disagree": 0}, "on_each_pair's_order": {"agree": 99, "disagree": 2, "too_close_to_tell": 4}, "mean_difference": -0.08, "mean_absolute_difference_as_percent_of_the_mean_size": 4.9, "mean_absolute_difference_in_changes_between_members_as_percent_of_their_mean_size": 11.0}, "B2GP-PLYP-D3(BJ) against ωB97M-V": {"on_each_member's_sign": {"agree": 13, "disagree": 0, "too_close_to_tell": 2}, "on_each_pair's_order": {"agree": 99, "disagree": 1, "too_close_to_tell": 5}, "mean_difference": 0.171, "mean_absolute_difference_as_percent_of_the_mean_size": 6.8, "mean_absolute_difference_in_changes_between_members_as_percent_of_their_mean_size": 4.9}, "CCSD(T) against ωB97M-V": {"on_each_member's_sign": {"agree": 13, "disagree": 0, "too_close_to_tell": 2}, "on_each_pair's_order": {"agree": 100, "disagree": 1, "too_close_to_tell": 4}, "mean_difference": 0.127, "mean_absolute_difference_as_percent_of_the_mean_size": 5.2, "mean_absolute_difference_in_changes_between_members_as_percent_of_their_mean_size": 5.4}}}]}